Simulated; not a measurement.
{"formula": "Al2Mo3O12", "space_group": "Pbcn", "property": "large polarons", "method": {"name": "r²SCAN, by Fröhlich's model and Feynman's solution of it, from the band masses, the Born charges and the vibrations at Γ", "program": "dft", "known_error": "In our tests on six simple semiconductors and halides, the electrons' coupling lay within 20% of the value that follows from measurements in five (listed by Devreese, arXiv:cond-mat/0004497) and was half of it in CuCl (whose measured phonon we took from memory), and holes, edges of d or f bands and compounds of Pb, Bi or Po weren't tested."}, "notes": ["Masses are in electron masses, at the polar phonons' energy from each band edge, and α is the Fröhlich coupling. The model leaves out short-range forces, which can trap a carrier whatever its α.", "Here k is in the reciprocal vectors of the cell that is given.", "The remaining notes are on the crystal's structure and ground state.", "In a wide-gap oxide of Ti, V, Nb, Ta, Mo or W, the gap in r²SCAN is typically 0 to 15% below the measured edge of absorption, by our tests."], "caution": "Some of these results are doubtful; see the notes after them.", "values": {"electron_frohlich_coupling": 7.59, "electron_polaron_binding_meV": null, "electron_polaron_mass_m_e": null, "hole_frohlich_coupling": 4.53, "hole_polaron_binding_meV": 393, "hole_polaron_mass_m_e": null, "mean_longitudinal_polar_phonon_meV": 81}, "structure": {"cell": {"a": 12.541, "b": 9.048, "c": 9.13}, "sites": [["Al", "8d", 0.1195, 0.2502, 0.0356], ["Mo", "4c", 0, 0.5242, 0.25], ["Mo", "8d", 0.1452, 0.1019, 0.3799], ["O", "8d", 0.0208, 0.1796, 0.4239], ["O", "8d", 0.0628, 0.3652, 0.8825], ["O", "8d", 0.0965, 0.4102, 0.1667], ["O", "8d", 0.1401, 0.0906, 0.9069], ["O", "8d", 0.1722, 0.1365, 0.1935], ["O", "8d", 0.2439, 0.1802, 0.4929]], "relaxed_in": "r²SCAN", "starting_structure": "a calculated one from the Materials Project"}, "ground_state": {"method": "r²SCAN", "program": "dft", "energy_above_hull_meV_per_atom": 0, "magnetic_order": "none"}, "notes_on_the_results": {"notes": ["ε∞ is 3.04 and ε₀ is 6.59, and 1/ε∞ − 1/ε₀, as a mean over directions, is 0.178. The longitudinal polar modes that screen most lie between 51 and 128 meV.", "Electrons, at a point near k = (0, 0.39, 0): the conductivity mass is 14, and α uses ⟨√m⟩² = 10, over 2 bands. Summed over the polar modes, α is 7.59, and with a mean phonon of 81 meV the length √(ħ/2mω) is 2.1 Å. The polaron is bound by 733 meV, and its mass is 350. The bands' mixing, which is left out, would make the polaron heavier. By direction and band, the masses run from about 5.8 to 40 or more, so one mass stands for them only roughly. The polaron's binding and mass count as no value, since so strongly coupled a carrier may well trap itself and hop, which a large polaron's model doesn't describe.", "Holes, at Γ: the conductivity mass is 5.7, and α uses ⟨√m⟩² = 3.7. Summed over the polar modes, α is 4.53, and with a mean phonon of 81 meV the length √(ħ/2mω) is 3.6 Å. The polaron is bound by 393 meV, and its mass is 18. So heavy a carrier, with so short a length, may really be a small polaron, which this model doesn't describe. The band is no ellipsoid, and by a rough estimate its warping could change the polaron's mass by over a fifth. So the polaron's mass counts as no value.", "Each band within 0.12 eV of an edge is calculated out to 0.4 Å⁻¹ from it, and interpolated smoothly between the calculated directions. The conductivity mass is from the carriers' mean squared speed in those bands, by Boltzmann's weights. Their kT is set to two fifths of the phonons' energy, so that a parabolic band's current would be carried at that energy.", "For the coupling and the range of masses, a band is taken as a parabola in each direction, which understates α and the polaron's mass where it flattens further out. Where it doesn't reach the phonons' energy, the parabola is fitted where it comes nearest to that, and is rough. In the coupling, a split-off band counts by its Boltzmann factor at 300 K, or is left out if it's over 0.04 eV away and flat in some direction. A polaron's mass is the conductivity mass times the factor that Feynman's whole solution gives for the ellipsoid that best fits its band.", "The lowest vibration at Γ, at 15 cm⁻¹, is too near zero to tell whether the crystal would distort."]}, "run_times": {"this_property": ["r²SCAN DFPT Γ-point phonons, permittivity and Born charges with their ground state (68 atoms, 8 k-points, further k-points of its own for the field's response): 5.5 min on 16 vCPUs (AMD EPYC).", "r²SCAN single point with band energies, 3 runs (68 atoms, 8 k-points): from 11 s (bands at 1 k-point) to 71 s (bands at 99 k-points) on 16 vCPUs (AMD EPYC), summing to 2.2 min.", "Together these used 2.1 vCPU-hours."]}}